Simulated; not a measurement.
{"formula": "W6Ni6C", "space_group": "Fd-3m", "property": "phonon-limited electrical resistivity", "method": {"name": "Harmonic phonons and their coupling to the electrons by linear response in r²SCAN, without spin–orbit coupling, and then the Boltzmann equation, whose result our own script scales to the converged plasma energy", "program": "dft", "known_error": "In our tests it gave 0.35 to 1.6 times the measured resistivities of 37 compounds, and typically 0.85 times."}, "notes": ["The mesh of phonons stands for a supercell 15 Å wide. The electrons' smearing of 0.4 eV, with which the phonons were calculated, can hide a weak charge-density wave. For the sums over the Fermi surface, the phonons and their coupling were interpolated onto a much denser mesh.", "Spin–orbit coupling is left out, which may matter with W.", "In our tests on 20 superconductors, λ in r²SCAN was typically 1.5 times the value inferred from experiment."], "caution": "Some of these results are doubtful; see the notes after them.", "structure": {"origin_choice": 2, "cell": {"a": 10.839}, "sites": [["W", "48f", 0.4246, 0.125, 0.125], ["Ni", "16c", 0, 0, 0], ["Ni", "32e", 0.2085, 0.2085, 0.2085], ["C", "8b", 0.375, 0.375, 0.375]], "relaxed_in": "r²SCAN", "starting_structure": "a calculated one from the Materials Project"}, "values": {"resistivity_300K_microohm_cm": 83, "resistivity_rise_300K_percent_per_K": 0.38, "resistivity_77K_microohm_cm": 11, "resistivity_of_8nm_wire_along_best_of_three_axes_300K_microohm_cm": 100, "current_weighted_mean_free_path_300K_nm": 2.7, "drude_lifetime_300K_fs": 11, "electronic_thermal_conductivity_by_wiedemann_franz_300K_W_per_m_K": 8.8, "plasma_energy_eV": 2.3, "root_mean_square_fermi_speed_1e6_m_per_s": 0.17, "states_of_both_spins_at_fermi_level_per_eV_per_atom": 0.79, "electron_phonon_coupling_lambda": 0.34, "transport_electron_phonon_coupling": 0.35, "phonon_energy_below_which_half_of_the_transport_coupling_lies_meV": 18, "phonon_energy_below_which_half_of_the_resistivity_at_77K_lies_meV": 16}, "ground_state": {"method": "r²SCAN", "program": "dft", "energy_above_hull_meV_per_atom": 3, "magnetic_order": "none"}, "notes_on_the_results": {"notes": ["In μΩ cm, the resistivity is 1207 times the transport coupling, λ_tr, over the square of the plasma energy in eV, times 0.93 for how fully 300 K excites the phonons, and times 1.10 for the rest: the current favours the states that scatter least, and the bands change within kT of the Fermi level. The rise with temperature and the value at 77 K are by Ziman's formula, which at 77 K lay 10 to 80% above the full Boltzmann equation in our tests.", "The mean free path is so short that a real crystal's resistivity would begin to saturate, below the value given. The wire is a square one along an edge of the cubic cell, whose walls scatter every electron diffusely. Wires in other directions may differ: in our two tests on cubic metals, they gave up to 7% more in NiAl, and about twice as much in ReO₃.", "The mean free path isn't scaled to the converged plasma energy, and its convergence with the mesh for the Fermi surface wasn't checked. With an eighth of the points on the mesh for the Fermi surface, the resistivity comes out within 1%, and the wire's differs by under 1%. The density of states on the mesh for the Fermi surface is 7% below the converged one, so λ is probably about as much too low. The figure that is given for the states at the Fermi level is the converged one, and not the mesh's. There were 2 runs, in which the phonons' mesh, the k-points and the Fermi surface's mesh stood for supercells of the following widths. At 15, 31 and 92 Å, the Fermi surface wasn't well resolved, and λ was 0.34. The run at 15, 31 and 123 Å gave this result. The phonons' own mesh wasn't refined."]}, "run_times": {"this_property": ["r²SCAN single point (26 atoms, 3×3×3 k-mesh): 11 s on 4 vCPUs (Intel Xeon).", "r²SCAN single point (26 atoms, 7×7×7 k-mesh): 15 s on 16 vCPUs (Intel Xeon).", "r²SCAN relaxation (26 atoms, 5×5×5 k-mesh, 3 steps): 12 s on 16 vCPUs (Intel Xeon).", "r²SCAN DFPT electron–phonon coupling with its ground state, Boltzmann resistivity and Eliashberg equations, 2 runs (26 atoms, 4×4×4 k-mesh, 2×2×2 q-mesh): 43 min (12×12×12 fine k- and q-mesh) and 47 min (16×16×16 fine k- and q-mesh) on 60 vCPUs (Intel Xeon).", "Together these used 90 vCPU-hours."]}}